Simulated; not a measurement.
{"formula": "Ti2AlN", "space_group": "P6_3/mmc", "property": "dilute substitutional solute", "of": {"solute": "Co"}, "method": {"name": "r²SCAN supercell, relaxed in a fixed cell and corrected for its strain", "program": "dft", "known_error": "In pure non-magnetic metals, plain r²SCAN missed 22 measured heats of solution by 0.13 eV on average and up to 0.5, 32 changes of volume by 0.6 Å³ and up to 3.8, with transition metals' the worst, and 18 bindings with a vacancy by 0.07 eV and up to 0.2, and all three heats at saturation were 0.3 to 0.7 eV too high; no compound was checked."}, "notes": ["Those differ slightly, which adds to the error of any difference between the runs, and can by itself fail a check.", "One atom of Co took the place of one of Al or Ti or N in a supercell of 96 atoms that repeats every 10.3 Å, and the atoms were relaxed in the fixed cell. Each of three unlike sites was calculated.", "No site between the atoms was calculated. Each relaxation kept its starting symmetry, so a lower form with less would have been missed. Zero-point motion and the entropy of vibrations are left out."], "structure": {"cell": {"a": 2.976, "c": 13.622}, "sites": [["Ti", "4f", "1/3", "2/3", 0.5856], ["Al", "2c", "1/3", "2/3", 0.25], ["N", "2a", 0, 0, 0]], "relaxed_in": "r²SCAN", "starting_structure": "a calculated one from the Materials Project"}, "values": {"replaces": "Al", "heat_of_solution_from_its_element_eV": 0.51, "chemical_potential_of_the_replaced_atom_for_that_heat_from_its_element_eV": -0.78, "heat_of_solution_at_saturation_eV": 1.15, "change_of_volume_Å3_per_solute_atom": -2.6, "solute_moment_μB": 1.8}, "ground_state": {"method": "r²SCAN", "program": "dft", "energy_above_hull_meV_per_atom": 0, "magnetic_order": "none"}, "notes_on_the_results": {"notes": ["Its heat of solution on Al is 0.51 eV, counted from ferromagnetic fcc Co (space group Fm-3m, lower in r²SCAN than its usual form). That is for the growth of the host that favours the solute most, with a chemical potential, counted from the element at 0 K, of −0.78 eV for Al, in equilibrium with solid Ti₂N from the Materials Project. It would be 1.81 eV on Ti and 3.42 eV on N, in the growth that favours each. So those differences aren't site preferences. In a growth in which the host is poorest in Al, the Co prefers the site of Al to that of Ti by 1.78 eV. In a growth in which the host is poorest in Ti, the Co prefers the site of Al to that of Ti by 0.81 eV. In a growth in which the host is poorest in N, the Co prefers the site of Al to that of Ti by 1.72 eV. At saturation the heat on Al is 1.15 eV, with chemical potentials, counted from the elements at 0 K, of −0.63 eV for Co and −0.78 eV for Al, in equilibrium with solid Co₂TiAl from the Materials Project, solid Ti₆N₅ from Alexandria and solid Ti₂N from the Materials Project. That heat depends on how stable solid Ti₆N₅ really is, for which only a predicted structure was used. The higher that is, the less dissolves. r²SCAN puts the magnetic metal Co too low in energy beside many of its compounds, so a heat that is counted from it may be some tenths of an eV too high, above all where the solute loses its moment.", "Relaxing moves the nearest atoms: 6 Ti by 0.02 Å inwards on average; 6 Al by 0.08 Å inwards on average. By the cell's stress and the host's bulk modulus, each atom of Co would shrink the crystal by 2.6 Å³, or 20% of a mean atom's volume. The Co has a moment of 1.84 μB. A real solute's may fluctuate or be screened, which this calculation can't show, and its size and heat depend on it. The cell has a net moment of 1.75 μB, along the solute's."]}, "run_times": {"this_property": ["Choice of a supercell: 2 s on 16 vCPUs (Intel Xeon).", "r²SCAN single point, 3 runs (8 atoms, 2,160 k-points): 15 to 16 s each on 4 vCPUs, summing to 46 s.", "r²SCAN single point, 5 runs (96 atoms): from 77 s (18 k-points, spin-polarised) to 5.6 min (180 k-points, spin-polarised) on 16 vCPUs (AMD EPYC), summing to 12 min.", "r²SCAN relaxation in a fixed cell, 10 runs (96 atoms, 18 k-points): from 48 s (4 steps) to 2.8 min (spin-polarised, 6 steps) on 16 vCPUs (AMD EPYC), summing to 17 min.", "r²SCAN single point (96 atoms, 180 k-points, spin-polarised): 54 min on 16 vCPUs (AMD EPYC).", "Together these used 22 vCPU-hours.", "Its runs, timed or not, include those on the perfect crystal, but not any shared ones behind its elements' energies and its competing phases."]}}